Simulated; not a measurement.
{"film": "amorphous In–Ga–Zn oxide (In:Ga:Zn = 2:1:2)", "defect": "two H in an oxygen vacancy", "series": "Pairs of H in oxygen vacancies in amorphous In–Ga–Zn oxide (In:Ga:Zn = 2:1:2), from site to site", "method": "Plane-wave PAW DFT in our DFT code, at the one k-point (¼, ¼, ¼) and at the film's own fixed lattice. r²SCAN found the structures, with the middle of a smooth cutoff at 330 eV in the searches and then at 540 eV. HSE06, DD-PBE0 and HISS are single points at those structures, at 510 eV. DD-PBE0 has 1/ε∞ = 0.265 of exact exchange, by the film's calculated ε∞, and HISS is a double range-separated hybrid. An even number of electrons was relaxed without spin, and then tested for a lower magnetic state in r²SCAN, but in the hybrids only at saddles with a narrow gap. \"HSE06, relaxed\" is no single point, but has each structure converged again in HSE06. At each charge DFT relaxed starting structures about the site, and for a full shell that stayed there a learned potential proposed more. The lowest form at the site was taken, which needn't be the lowest in the cell. Where hops were searched, it then settled, step by step, into any lower minimum that it reaches with its electrons kept, either over less than 0.2 eV or, if that minimum is no hop away, by a way no higher than its lowest hop. Values are for the settled form unless they say otherwise. At charge 0 only forms with both H on metals were searched, and others may lie lower. At +2, which was searched less widely, the pair is H₂, or one H on metal with a hydroxyl near it. A formation energy has the Fermi level at the conduction edge, counts O from ½O₂ and H from ½H₂ at rest, and has Kumagai and Oba's correction for a charge's images. A level (q/q′) is the Fermi level at which those charges tie. Levels are counted from the same method's conduction edge in the perfect cell, with its atoms at rest, so a negative one is in the gap and a positive one in the band. That edge is at Γ, from a 2×2×2 mesh. Electrons that spread over more than a quarter of the atoms are the band's, and give no value. Atoms' shares and charges, lengths and harmonic wavenumbers are r²SCAN's. A free energy adds the ideal gas and three modes for each atom that comes or goes, and no other change in the film's vibrations or edges. To see whether the glass itself had relaxed, each full shell's form was undone, with any missing O put back in the best of up to 25 holes. A form one hop away wasn't, and may include such a gain. It's the end of one of the lowest few hops, and others may end lower. In, Ga and Zn count as bonded to O within 2.65, 2.35 and 2.5 Å, and to H within 2.45, 2.2 and 2.25. A bond to O is broken or made if it passes that by 0.15 Å on both sides. Coordinates are in Å from the O, the vacant site, the H or the middle of two H.", "film's_making": "The film is modelled by 7 cubic, periodic and stoichiometric cells of 161 atoms, with no surface and no hydrogen of their own. A learned potential cooled each from a melt, at 10 K/ps from 1,900 to 700 K, at no pressure. 1 more of this film's cells was dropped for beginning to crystallise. r²SCAN relaxed the cells to zero pressure, though a cube keeps a shear stress of about 1 GPa, and aged them: it put a vacancy (neutral, and +2) or a proton at each O, or a hydride beside each metal atom, relaxed, undid that and relaxed again, and kept any form that was over 0.04 eV lower with no O–O or metal–metal bond. A wider search can still find lower ones. A sputtered or ALD film isn't made so, and its structure may differ.", "known_errors": "At 34 sites r²SCAN's search was repeated with twice the effort and another seed. Of their 60 forms, 49 kept their energy within 0.05 eV. Seven came out lower, by up to 0.4 eV (about 30% of r²SCAN's gap), and four higher, by up to 0.75. Forms in five compositions were relaxed again in cells eight times as large, in r²SCAN at the lower cutoff and with no new search. Some bare vacancies then gave their electrons to the band, and fell by 0.4 to 1.5 eV (30% of r²SCAN's gap or more), so the small cell can hold forms that a film wouldn't. They were all three neutral ones whose filled level lay within 0.3 eV of the conduction edge, three of 13 from there to 0.7, and seven of nine at +1 within 0.6, but none of 13 deeper forms. With electrons kept at the defect, 39 levels moved by 0.05 eV (root mean square; 4% of that gap), and 81 formation energies by 0.06, but 20 others, in which more than five atoms move over 0.5 Å, by 0.18 (15%). At the same structures, 16 r²SCAN levels differed in VASP by 0.04 eV, and 40 formation energies by 0.07 (root mean squares; 3 and 5% of the gap). From each method's conduction edge, 29 levels lay on average 0.57 eV higher in r²SCAN than in the RPA with G₀W₀'s edge, and 0.40 higher in HSE06 (19 and 14% of G₀W₀'s gap). DD-PBE0's and HISS's differed from the RPA's by 2 and 5% of it (root mean squares), though their gaps are 17% wider.", "lab_check": "We found no measured thermodynamic level or formation energy of this defect in an amorphous film, so those and their trends with composition are unchecked. HSE06's gap of amorphous InGaZnO₄ is 21% under measured ones, and DD-PBE0's and HISS's are 8 to 9% over.", "cell": {"atoms": "In28 Ga14 Zn28 O91", "side_Å": 12.82, "film's_density_g/cm³": 6.03}, "site": "cell 6, site 87 (In3Zn), an O that was chosen at random, apart from its cell's others", "that_O_in_the_perfect_film": {"its_metals_(and_how_many_O_each_has)": "Zn at 2.01 Å (4 O), In at 2.08 Å (5 O), In at 2.19 Å (6 O), In at 2.24 Å (6 O)", "Bader_charge_e": -1.29, "electron's_potential_energy_over_the_mean_at_O_eV": -0.4, "atoms_within_3.5_Å_xyz": "O 0.00 0.00 0.00; Zn -0.47 1.63 1.08; In 1.47 0.08 -1.47; In -2.13 -0.19 -0.48; In 0.07 -1.84 1.28; O 2.15 -1.13 1.40; O -2.06 -1.57 1.13; O -2.34 1.82 0.35; O -1.94 -1.82 -1.84; O 1.13 2.06 -2.24; O -1.97 1.14 -2.42; O -1.31 1.24 2.82; O 0.56 -0.63 -3.28; O 0.75 3.12 1.25; O -0.29 -1.15 3.28"}, "cell's_gap_eV": {"r²SCAN": 1.3, "HSE06": 2.38, "DD-PBE0": 3.22, "HISS": 3.32, "HSE06, relaxed": 2.44}, "calculated_static_permittivity_in_the_correction": 13.2, "charges": [{"charge": "+2", "starting_structures": "31", "hydrogen_is": "one H on metal and a hydroxyl", "hydrogen": [{"nearest_O_Å": 2.881, "its_metals": "Zn at 1.84 Å (3 O), In at 1.89 Å (4 O)", "other_H_Å": 3.129, "Bader_charge_e": -0.45}, {"nearest_O_Å": 0.974, "next_O_Å": 2.15, "between_those_O_Å": 3.08, "nearest_O's_metals": "Zn at 1.97 Å (4 O), In at 2.10 Å (5 O)", "other_H_Å": 3.129, "Bader_charge_e": 0.59}], "from_the_chosen_site_Å": 1.62, "film's_change": {"furthest_move": "In by 1.81 Å", "move_over_0.5_Å": "1 In and 3 O", "bonds_broken": "1 In–O and 1 Ga–O", "bonds_made": "2 In–O"}, "atoms_within_3.5_Å_xyz": "O 1.19 -0.72 0.59; H -0.84 0.17 -1.31; H 0.84 -0.17 1.31; Zn -1.47 1.40 -0.10; Zn 2.62 0.40 -0.18; In 0.44 0.05 -2.70; O -0.29 2.88 0.07; O -2.27 0.84 1.63; O 0.52 1.51 2.62; Ga 1.05 2.76 1.36; O 2.40 0.89 -2.07; O -1.70 -2.09 2.01; In 1.59 -2.62 1.37; Ga -1.16 0.91 3.08; O 2.57 2.16 0.63", "H's_wavenumbers_cm⁻¹": [3584, 1306, 1010, 726, 650, 636], "formation_energy_eV": {"r²SCAN": 2.44, "HSE06": 2.58, "DD-PBE0": 3.31, "HISS": 3.39, "HSE06, relaxed": 2.63}, "of_which_the_images'_correction_in_r²SCAN_eV": 0.36, "to_add_for_a_free_energy_eV": {"for its O, against 0.2 bar of O₂": {"100 °C": -0.39}, "for its H, against 0.05 bar of H₂": {"100 °C": 0.72}, "note": "Those two gases can't be in equilibrium together. In H₂, water sets a far lower potential for O, which wasn't calculated."}}, {"charge": "+1", "starting_structures": "2, of which 1 gave electrons to the conduction band", "hydrogen_is": "two H on metals", "hydrogen": [{"nearest_O_Å": 2.841, "its_metals": "Zn at 1.79 Å (3 O), In at 1.96 Å (4 O), In at 2.42 Å (5 O)", "other_H_Å": 2.498, "Bader_charge_e": -0.46}, {"nearest_O_Å": 2.37, "its_metals": "Zn at 1.78 Å (4 O), In at 2.18 Å (4 O)", "other_H_Å": 2.498, "Bader_charge_e": -0.21}], "from_the_chosen_site_Å": 0.91, "film's_change": {"furthest_move": "O by 0.59 Å", "move_over_0.5_Å": "1 O", "bonds_made": "1 In–O"}, "formation_energy_eV": {"r²SCAN": 5.49, "HSE06": 5.9, "DD-PBE0": 6.31, "HISS": 6.72}, "of_which_the_images'_correction_in_r²SCAN_eV": 0.09}, {"charge": "0", "starting_structures": "39", "hydrogen_is": "two H on metals", "hydrogen": [{"nearest_O_Å": 2.714, "its_metals": "Zn at 1.64 Å (3 O), In at 2.10 Å (4 O), In at 2.28 Å (5 O)", "other_H_Å": 2.308, "Bader_charge_e": -0.49}, {"nearest_O_Å": 2.508, "its_metals": "In at 1.89 Å (4 O), In at 1.96 Å (5 O)", "other_H_Å": 2.308, "Bader_charge_e": -0.46}], "from_the_chosen_site_Å": 0.57, "film's_change": {"furthest_move": "O by 0.56 Å", "move_over_0.5_Å": "1 O", "bonds_made": "1 In–O"}, "atoms_within_3.5_Å_xyz": "H -0.28 1.09 0.26; H 0.28 -1.09 -0.26; In 1.20 0.37 -1.05; In -0.12 -1.56 1.61; In -2.39 0.32 -0.19; Zn -0.78 2.13 1.42; O 1.87 -0.59 1.83; O -2.14 -0.99 1.40; O -2.14 -1.36 -1.48; O 0.36 -0.26 -2.97; O 0.86 2.35 -1.89; Zn -0.76 -2.71 -1.60; O 2.72 -1.22 -1.32; O 3.01 1.40 -0.41; O -2.21 1.53 -2.07; O -0.60 -3.37 0.29", "H's_wavenumbers_cm⁻¹": [1627, 1331, 886, 747, 637, 588], "formation_energy_eV": {"r²SCAN": 4.22, "HSE06": 4.08, "DD-PBE0": 4.09, "HISS": 4.31, "HSE06, relaxed": 4.08}, "a_lower_form_one_hop_away": {"hop": "from two H on metals to one H on metal and a hydroxyl", "barrier_in_r²SCAN_eV": 1.5, "formation_energy_eV": {"r²SCAN": 3.87, "HSE06": 3.55, "DD-PBE0": 3.58, "HISS": 3.85}}, "to_add_for_a_free_energy_eV": {"for its O, against 0.2 bar of O₂": {"100 °C": -0.39}, "for its H, against 0.05 bar of H₂": {"100 °C": 0.59, "250 °C": 0.83}, "note": "Those two gases can't be in equilibrium together. In H₂, water sets a far lower potential for O, which wasn't calculated."}}], "level_(+2/0)_from_the_conduction_edge_eV": {"r²SCAN": 0.89, "HSE06": 0.75, "DD-PBE0": 0.39, "HISS": 0.46, "HSE06, relaxed": 0.73}, "that_level_with_the_lower_forms_one_hop_away_eV": {"r²SCAN": 0.71, "HSE06": 0.48, "DD-PBE0": 0.14, "HISS": 0.23}, "stable_charge_at_the_conduction_edge,_before_any_hop": {"r²SCAN": "+2", "HSE06": "+2", "DD-PBE0": "+2", "HISS": "+2", "HSE06, relaxed": "+2"}, "those_methods_agree_on_it": true, "formation_energy_of_this_site's_vacancy_with_no_H,_before_any_settling_elsewhere,_by_charge_eV": {"+2": {"r²SCAN": 4.62, "HSE06": 4.77, "DD-PBE0": 5.52, "HISS": 5.76, "HSE06, relaxed": 4.82}, "0": {"r²SCAN": 3.79, "HSE06": 3.47, "DD-PBE0": 3.5, "HISS": 3.79, "HSE06, relaxed": 3.47}}, "energy_of_filling_it_from_H₂,_for_each_H,_with_electrons_at_the_conduction_edge_eV": {"from charge 0 to 0": {"r²SCAN": 0.21, "HSE06": 0.31, "DD-PBE0": 0.3, "HISS": 0.26, "HSE06, relaxed": 0.31}, "from charge +2 to 0": {"r²SCAN": -0.2, "HSE06": -0.35, "DD-PBE0": -0.72, "HISS": -0.73, "HSE06, relaxed": -0.37}}, "notes": ["At charge +1, in relaxed HSE06, the electrons lie in the conduction band, so there is no value.", "At charge +1, the program warns of gap_may_close in relaxed HSE06.", "At charge +1, relaxing in HSE06 led to another structure, with a move of 2.0 Å, so that has no value."], "note_on_the_runs": "A run of rough relaxations has up to four, with the time of all and the steps of the longest.", "run_times": ["rough r²SCAN relaxations of a search, in our DFT code, 29 runs (161 to 162 atoms): 39 to 708 s each on 8 vCPUs (AMD EPYC).", "relaxations with a learned potential, and not DFT, 2 runs (162 atoms): 6 to 7 s each on one shared H100.", "r²SCAN relaxation and single point, in our DFT code, 4 runs (161 to 162 atoms): 178 to 300 s each on 8 vCPUs (AMD EPYC).", "single points in HSE06, DD-PBE0, HISS, with the search for lower states, in our DFT code, 4 runs (161 to 162 atoms): 38 to 77 s each on one H200.", "HSE06 relaxation and single point, in our DFT code, 4 runs (161 to 162 atoms): 20 to 65 s each on one H200.", "r²SCAN force constants by finite differences, in our DFT code, 3 runs (161 to 162 atoms): 263 to 481 s each on 8 vCPUs (AMD EPYC).", "the molecule O₂ in each method, in our DFT code (2 atoms): 48 s on one H200.", "the molecule H₂ in each method, in our DFT code (2 atoms): 104 s on one H200.", "r²SCAN relaxation and single point, in our DFT code (161 atoms): 12 s on one H200.", "single points in r²SCAN, HSE06, DD-PBE0, HISS, with the search for lower states, in our DFT code (161 atoms): 153 s on one H200.", "single points in HSE06, with the search for lower states, in our DFT code (161 atoms): 38 s on one H200."]}